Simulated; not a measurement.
{"formula": "KCuPO4", "space_group": "Pbca", "property": "magnetic ordering temperature, exchange couplings and magnons", "method": {"name": "r²SCAN+U (U = 3 eV on Cu) fit to collinear orders' energies, with a classical Monte Carlo", "program": "The DFT code and UppASD 6.0.2", "known_error": "Our tests had too few crystals with such spins to give its error."}, "notes": ["The couplings are from the energies of collinear orders, with the relaxed crystal held. 15 runs were made, in cells of up to 112 atoms. The k-meshes have 6 to 12 points.", "Without a U, this fit gave KCuF₃ five times its measured temperature, so with spins on Cu its temperatures may be far too high.", "The Curie–Weiss temperature is much rougher than an ordering temperature, and can have the wrong sign where couplings compete.", "A coupling's neighbours are the number of such pairs that an atom of its first site has, on average.", "With the same couplings, quantum spins S would have mean-field and Curie–Weiss temperatures (S + 1)/S times as large as these classical ones.", "With a U the couplings and magnons may still be too strong. Classical spins order too low, which can hide that in the temperature.", "The remaining notes are on the crystal's structure and ground state.", "In our tests on ten oxides and oxychlorides of divalent Cu, the gap in r²SCAN with a U missed measured ones by 0.4 eV on average, and was from 1.0 too narrow to 0.4 too wide.", "r²SCAN+U can choose the wrong magnetic order, or give one to a crystal that really has none."], "caution": "Some of these results are doubtful; see the notes after them.", "values": {"neel_temperature_K": 17, "mean_field_temperature_K": 65, "curie_weiss_temperature_K": -66, "model_keeps_the_order": true, "magnon_bandwidth_meV": 33, "fastest_magnon_speed_km_per_s": 15, "mean_spins_with_what_they_induce_μB": {"Cu": 1.0}, "chief_couplings": [{"pair": "Cu–Cu", "distance_Å": 3.41, "neighbours": 2, "spins": "opposed", "J_meV": -7.45}, {"pair": "Cu–Cu", "distance_Å": 3.41, "neighbours": 2, "spins": "parallel", "J_meV": -0.06}, {"pair": "Cu–Cu", "distance_Å": 4.17, "neighbours": 1, "spins": "opposed", "J_meV": -0.01}, {"pair": "Cu–Cu", "distance_Å": 4.63, "neighbours": 1, "spins": "opposed", "J_meV": 0.41}, {"pair": "Cu–Cu", "distance_Å": 5.01, "neighbours": 1, "spins": "opposed", "J_meV": -2.32}, {"pair": "Cu–Cu", "distance_Å": 5.4, "neighbours": 1, "spins": "opposed", "J_meV": -0.04}]}, "structure": {"cell": {"a": 6.798, "b": 6.713, "c": 17.94}, "sites": [["K", "8c", 0.035, 0.0115, 0.1749], ["Cu", "8c", 0.2081, 0.7274, 0.5049], ["P", "8c", 0.0318, 0.5174, 0.8958], ["O", "8c", 0.0327, 0.192, 0.5493], ["O", "8c", 0.0417, 0.5899, 0.8168], ["O", "8c", 0.1207, 0.6523, 0.0965], ["O", "8c", 0.2376, 0.044, 0.4253]], "relaxed_in": "r²SCAN+U (U = 3 eV on Cu)", "starting_structure": "a measured one from the Crystallography Open Database"}, "ground_state": {"method": "r²SCAN+U", "program": "dft", "energy_above_hull_meV_per_atom": 0, "magnetic_order": "antiferromagnetic"}, "notes_on_the_results": {"notes": ["They are fitted to E = −Σ J e·e over pairs of unit vectors, so a positive J favours parallel spins. There are 8 couplings, out to 9.0 Å, which take in those of longer bonds. Of the couplings, 2 are too small to tell from none, and taken as none. The fit has no separate term for 3 bonds within that reach, the shortest at 6.80 Å, so their couplings are either missing or taken in by others. The fit misses the energies by 0.01 meV per spin, where those energies span 17 meV per spin.", "All of one atom's couplings add up to: Cu +16.7 meV. In such a sum each counts as positive where it favours this order. In the model, parallel spins lie 17 meV per spin above this order, with the structure held.", "In the model this order is stable against every small turn, so no spiral, canting or other order lies lower.", "In one direction its order has next to no stiffness, since its layers or chains are hardly coupled or since couplings cancel, and a lone layer or chain of such spins never quite orders. So the Monte Carlo's figure is only an estimate: the temperature at which the order spreads across the finite sample that was simulated, or across one of its layers. Whether and where the real crystal orders would depend on its anisotropy and on quantum fluctuations, which are left out.", "The magnons are from linear spin-wave theory without anisotropy. The long waves' speed in the slowest direction couldn't be settled."]}, "run_times": {"this_property": ["r²SCAN+U single point, 15 runs (spin-polarised): from 19 s (56 atoms, 12 k-points) to 1.8 min (112 atoms, 6 k-points) on 16 vCPUs, summing to 11 min.", "UppASD, classical Heisenberg Monte Carlo temperature scan with the model's ground state and spin waves (8 spins and 32 couplings per cell, supercells of some thousands of spins): 32 s on 16 vCPUs (AMD EPYC).", "Together these used 3.2 vCPU-hours."]}}